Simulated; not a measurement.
{"series": "Exchange of X in SbX3 with H2O, in the gas", "what_changes": "the ligand X", "about": "These values are gathered from the members' own records, and the series may have further members that aren't given here. A pair of members is compared in the methods that have both. The methods disagree on it if two put it in opposite orders, each by more than any stated margin, and it's otherwise too close to tell if one is within that margin. Signs are counted likewise. A percentage is null where the mean size is within the margin. Agreement between methods doesn't show that they're right.", "quantities": [{"quantity": "the reaction's enthalpy at 298 K, in kJ/mol", "methods_and_checks": ["Single points, in Gaussian bases, on PBE0-D3(BJ) structures, with shared vibrational and spin–orbit terms. CCSD(T) is in a triple-zeta basis, with MP2's correction to quadruple zeta. A member may never have been made. The check that follows covers only the members that are marked as within it. On 30 measured exchange enthalpies (nearly all the mean, per ligand, of replacing all of a centre's halides, methyls or hydrides with HF or water), ωB97M-V is off by a mean of 5 kJ/mol (11%), and passes the marks that were set beforehand."], "members": [{"member": "SbH3 (X = H)", "ωB97M-V": 18.3, "PBE0-D3(BJ)": 24.5, "r²SCAN-D4": 13.0, "ωB97M(2)": 17.1, "CCSD(T)": 20.4}, {"member": "SbMe3 (X = Me)", "ωB97M-V": -44.0, "PBE0-D3(BJ)": -38.6, "r²SCAN-D4": -50.6, "ωB97M(2)": -44.9, "CCSD(T)": -39.5}, {"member": "SbEt3 (X = Et)", "ωB97M-V": -42.9, "PBE0-D3(BJ)": -37.6, "r²SCAN-D4": -50.0, "ωB97M(2)": -43.4, "CCSD(T)": -36.5}, {"member": "Sb(SiMe3)3 (X = SiMe3, trimethylsilyl)", "ωB97M-V": 60.1, "PBE0-D3(BJ)": 73.8, "r²SCAN-D4": 54.9, "ωB97M(2)": 61.2, "CCSD(T)": 66.5}, {"member": "SbF3 (X = F)", "ωB97M-V": 27.3, "PBE0-D3(BJ)": 25.6, "r²SCAN-D4": 30.1, "ωB97M(2)": 26.1, "CCSD(T)": 22.7}, {"member": "SbBr3 (X = Br)", "ωB97M-V": 48.4, "PBE0-D3(BJ)": 59.1, "r²SCAN-D4": 50.7, "ωB97M(2)": 49.5, "CCSD(T)": 51.5}, {"member": "SbI3 (X = I)", "ωB97M-V": 60.7, "PBE0-D3(BJ)": 74.7, "r²SCAN-D4": 62.9, "ωB97M(2)": 64.2, "CCSD(T)": 67.4}, {"member": "Sb(NMe2)3 (X = NMe2, dimethylamido)", "ωB97M-V": -27.6, "PBE0-D3(BJ)": -24.2, "r²SCAN-D4": -31.1, "ωB97M(2)": -26.2, "CCSD(T)": -21.9}, {"member": "Sb(NEtMe)3 (X = NEtMe, ethylmethylamido)", "ωB97M-V": -27.6, "PBE0-D3(BJ)": -24.7, "r²SCAN-D4": -32.9, "ωB97M(2)": -27.2, "CCSD(T)": -22.5}, {"member": "Sb(NEt2)3 (X = NEt2, diethylamido)", "ωB97M-V": -29.1, "PBE0-D3(BJ)": -26.5, "r²SCAN-D4": -35.8, "ωB97M(2)": -28.5, "CCSD(T)": -23.4}, {"member": "Sb(OMe)3 (X = OMe, methoxo)", "ωB97M-V": -0.6, "PBE0-D3(BJ)": -1.0, "r²SCAN-D4": -2.1, "ωB97M(2)": 0.5, "CCSD(T)": 2.4}, {"member": "Sb(OEt)3 (X = OEt, ethoxo)", "ωB97M-V": 2.2, "PBE0-D3(BJ)": 1.3, "r²SCAN-D4": 0.6, "ωB97M(2)": 3.6, "CCSD(T)": 6.1}, {"member": "Sb(OiPr)3 (X = OiPr, isopropoxo)", "ωB97M-V": 2.8, "PBE0-D3(BJ)": 1.7, "r²SCAN-D4": 0.0, "ωB97M(2)": 4.3, "CCSD(T)": 7.2}, {"member": "Sb(OtBu)3 (X = OtBu, tert-butoxo)", "ωB97M-V": 2.0, "PBE0-D3(BJ)": 0.6, "r²SCAN-D4": -0.3, "ωB97M(2)": 3.3, "CCSD(T)": 6.3}], "agreement": {"margin": 4.0, "all methods": {"on_each_member's_sign": {"agree": 10, "disagree": 0, "too_close_to_tell": 4}, "on_each_pair's_order": {"agree": 79, "disagree": 0, "too_close_to_tell": 12}}, "PBE0-D3(BJ) against ωB97M-V": {"on_each_member's_sign": {"agree": 10, "disagree": 0, "too_close_to_tell": 4}, "on_each_pair's_order": {"agree": 79, "disagree": 0, "too_close_to_tell": 12}, "mean_difference": 4.19, "mean_absolute_difference_as_percent_of_the_mean_size": 17.7, "mean_absolute_difference_in_changes_between_members_as_percent_of_their_mean_size": 14.8}, "r²SCAN-D4 against ωB97M-V": {"on_each_member's_sign": {"agree": 10, "disagree": 0, "too_close_to_tell": 4}, "on_each_pair's_order": {"agree": 80, "disagree": 0, "too_close_to_tell": 11}, "mean_difference": -2.9, "mean_absolute_difference_as_percent_of_the_mean_size": 14.0, "mean_absolute_difference_in_changes_between_members_as_percent_of_their_mean_size": 9.5}, "ωB97M(2) against ωB97M-V": {"on_each_member's_sign": {"agree": 10, "disagree": 0, "too_close_to_tell": 4}, "on_each_pair's_order": {"agree": 80, "disagree": 0, "too_close_to_tell": 11}, "mean_difference": 0.686, "mean_absolute_difference_as_percent_of_the_mean_size": 4.4, "mean_absolute_difference_in_changes_between_members_as_percent_of_their_mean_size": 3.4}, "CCSD(T) against ωB97M-V": {"on_each_member's_sign": {"agree": 10, "disagree": 0, "too_close_to_tell": 4}, "on_each_pair's_order": {"agree": 79, "disagree": 0, "too_close_to_tell": 12}, "mean_difference": 4.05, "mean_absolute_difference_as_percent_of_the_mean_size": 16.7, "mean_absolute_difference_in_changes_between_members_as_percent_of_their_mean_size": 6.7}}}, {"quantity": "the saddle point's enthalpy over the separate reactants at 298 K, in kJ/mol", "methods_and_checks": ["Single points, in Gaussian bases, on PBE0-D3(BJ) structures, with shared vibrational and spin–orbit terms. CCSD(T) is in a triple-zeta basis, with MP2's correction to quadruple zeta. A member may never have been made. The check that follows covers only the members that are marked as within it. A check on 9 measured activation energies (of β-hydride elimination from alkyls of B, Al and Ga, and of the decay of SiH4, Si2H6 and GeH4) missed its marks, as only 5 gave a saddle in PBE0. With ωB97M-V added for such saddles, 9 of the same cases give one, and ωB97M-V is off by a mean of 10 kJ/mol (6.3%), and most on Si2H6, whose saddle lies under its products. Its changes between like molecules are 83% off, and too few are clear for a verdict. Any complex of the two reactants isn't calculated here. Where a Lewis acid meets a base such as NH3 or H2O, the barrier from their complex can be higher by 100 kJ/mol or more."], "members": [{"member": "SbH3 (X = H)", "ωB97M-V": 170.9, "PBE0-D3(BJ)": 160.1, "r²SCAN-D4": 150.5, "ωB97M(2)": 175.9, "CCSD(T)": 181.0}, {"member": "SbMe3 (X = Me)", "ωB97M-V": 175.7, "PBE0-D3(BJ)": 166.7, "r²SCAN-D4": 155.3, "ωB97M(2)": 182.2, "CCSD(T)": 185.6}, {"member": "SbEt3 (X = Et)", "ωB97M-V": 184.2, "PBE0-D3(BJ)": 173.7, "r²SCAN-D4": 160.8, "ωB97M(2)": 189.3, "CCSD(T)": 193.9}, {"member": "Sb(SiMe3)3 (X = SiMe3, trimethylsilyl)", "ωB97M-V": 230.8, "PBE0-D3(BJ)": 217.7, "r²SCAN-D4": 202.2, "ωB97M(2)": 235.4, "CCSD(T)": 235.1}, {"member": "SbF3 (X = F)", "note": "In enthalpy the saddle lies below the separate products, so parting those takes more than this barrier.", "ωB97M-V": 26.4, "PBE0-D3(BJ)": 21.3, "r²SCAN-D4": 15.8, "ωB97M(2)": 31.1, "CCSD(T)": 31.6}, {"member": "SbBr3 (X = Br)", "note": "In enthalpy the saddle lies below the separate products, so parting those takes more than this barrier.", "ωB97M-V": 47.8, "PBE0-D3(BJ)": 44.3, "r²SCAN-D4": 34.6, "ωB97M(2)": 49.2, "CCSD(T)": 51.0}, {"member": "SbI3 (X = I)", "ωB97M-V": 63.7, "PBE0-D3(BJ)": 62.0, "r²SCAN-D4": 50.8, "ωB97M(2)": 65.3, "CCSD(T)": 68.2}, {"member": "Sb(NMe2)3 (X = NMe2, dimethylamido)", "ωB97M-V": 21.9, "PBE0-D3(BJ)": 13.7, "r²SCAN-D4": 5.4, "ωB97M(2)": 22.8, "CCSD(T)": 23.6}, {"member": "Sb(NEtMe)3 (X = NEtMe, ethylmethylamido)", "ωB97M-V": 25.6, "PBE0-D3(BJ)": 16.6, "r²SCAN-D4": 8.0, "ωB97M(2)": 25.5, "CCSD(T)": 26.0}, {"member": "Sb(NEt2)3 (X = NEt2, diethylamido)", "ωB97M-V": 19.2, "PBE0-D3(BJ)": 12.3, "r²SCAN-D4": 2.6, "ωB97M(2)": 20.5}, {"member": "Sb(OMe)3 (X = OMe, methoxo)", "ωB97M-V": 36.3, "PBE0-D3(BJ)": 29.3, "r²SCAN-D4": 20.8, "ωB97M(2)": 38.8, "CCSD(T)": 40.1}, {"member": "Sb(OEt)3 (X = OEt, ethoxo)", "ωB97M-V": 39.1, "PBE0-D3(BJ)": 33.0, "r²SCAN-D4": 25.0, "ωB97M(2)": 42.1, "CCSD(T)": 43.7}, {"member": "Sb(OiPr)3 (X = OiPr, isopropoxo)", "ωB97M-V": 32.7, "PBE0-D3(BJ)": 25.5, "r²SCAN-D4": 17.9, "ωB97M(2)": 36.0, "CCSD(T)": 37.4}, {"member": "Sb(OtBu)3 (X = OtBu, tert-butoxo)", "ωB97M-V": 42.6, "PBE0-D3(BJ)": 36.9, "r²SCAN-D4": 30.0, "ωB97M(2)": 47.1}], "agreement": {"margin": 4.0, "all methods": {"on_each_member's_sign": {"agree": 13, "disagree": 0, "too_close_to_tell": 1}, "on_each_pair's_order": {"agree": 83, "disagree": 0, "too_close_to_tell": 8}}, "PBE0-D3(BJ) against ωB97M-V": {"on_each_member's_sign": {"agree": 14, "disagree": 0}, "on_each_pair's_order": {"agree": 85, "disagree": 0, "too_close_to_tell": 6}, "mean_difference": -7.41, "mean_absolute_difference_as_percent_of_the_mean_size": 9.3, "mean_absolute_difference_in_changes_between_members_as_percent_of_their_mean_size": 4.5}, "r²SCAN-D4 against ωB97M-V": {"on_each_member's_sign": {"agree": 13, "disagree": 0, "too_close_to_tell": 1}, "on_each_pair's_order": {"agree": 84, "disagree": 0, "too_close_to_tell": 7}, "mean_difference": -16.9, "mean_absolute_difference_as_percent_of_the_mean_size": 21.2, "mean_absolute_difference_in_changes_between_members_as_percent_of_their_mean_size": 7.0}, "ωB97M(2) against ωB97M-V": {"on_each_member's_sign": {"agree": 14, "disagree": 0}, "on_each_pair's_order": {"agree": 84, "disagree": 0, "too_close_to_tell": 7}, "mean_difference": 3.16, "mean_absolute_difference_as_percent_of_the_mean_size": 4.0, "mean_absolute_difference_in_changes_between_members_as_percent_of_their_mean_size": 3.0}, "CCSD(T) against ωB97M-V": {"on_each_member's_sign": {"agree": 12, "disagree": 0}, "on_each_pair's_order": {"agree": 62, "disagree": 0, "too_close_to_tell": 4}, "mean_difference": 5.18, "mean_absolute_difference_as_percent_of_the_mean_size": 5.9, "mean_absolute_difference_in_changes_between_members_as_percent_of_their_mean_size": 4.2}}}]}